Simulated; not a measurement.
{"formula": "RbCdScS3", "space_group": "P2_1/m", "property": "electric field gradients and quadrupole couplings", "method": {"name": "r²SCAN+rVV10", "program": "dft", "known_error": "In our tests on 74 crystals, 83 quadrupole couplings of various elements lay typically 10% from the measured ones, and within 25% four times in five, though small ones can be far off."}, "notes": ["The gradients are for atoms at rest. Vzz is the tensor's principal value of largest size. A coupling is the size of eQVzz/h, for the isotope's tabulated quadrupole moment Q (Stone, IAEA, INDC(NDS)-0833, 2021). A site's number counts its element's sites in the structure's order.", "The remaining notes are on the crystal's structure and ground state.", "The gap in r²SCAN+rVV10 is typically 20 to 30% too narrow, by our tests."], "caution": "Some of these results are doubtful; see the notes after them.", "values": {"sites": {"Rb": {"Vzz_1e21_V_per_m2": 1.94, "asymmetry": 0.92, "isotope": "87Rb", "quadrupole_coupling_size_MHz": 6.28, "highest_NQR_line_MHz": 3.56}, "Cd": {"Vzz_1e21_V_per_m2": -5.49, "asymmetry": 0.8}, "Sc": {"Vzz_1e21_V_per_m2": 1.59, "asymmetry": 0.85, "Vzz_axis": "towards a neighbouring S", "isotope": "45Sc", "quadrupole_coupling_size_MHz": 8.48, "highest_NQR_line_MHz": 1.68}, "S1": {"Vzz_1e21_V_per_m2": 6.92, "asymmetry": 0.45, "isotope": "33S", "quadrupole_coupling_size_MHz": 11.6, "highest_NQR_line_MHz": 6.0}, "S2": {"Vzz_1e21_V_per_m2": 1.03, "asymmetry": 0.45, "isotope": "33S", "quadrupole_coupling_size_MHz": 1.73, "highest_NQR_line_MHz": 0.896}, "S3": {"Vzz_1e21_V_per_m2": 3.4, "asymmetry": 0.54, "isotope": "33S", "quadrupole_coupling_size_MHz": 5.71, "highest_NQR_line_MHz": 2.99}}}, "structure": {"cell": {"a": 8.489, "b": 3.941, "c": 9.779, "beta": 109.79}, "sites": [["Rb", "2e", 0.23, 0.25, 0.2493], ["Cd", "2e", 0.0862, 0.25, 0.6182], ["Sc", "2e", 0.6677, 0.25, 0.123], ["S", "2e", 0.124, 0.25, 0.8783], ["S", "2e", 0.5238, 0.25, 0.8562], ["S", "2e", 0.7665, 0.25, 0.446]], "relaxed_in": "r²SCAN+rVV10", "starting_structure": "a calculated one from the Alexandria database"}, "ground_state": {"method": "r²SCAN+rVV10", "program": "dft", "energy_above_hull_meV_per_atom": 72, "magnetic_order": "none"}, "notes_on_the_results": {"notes": ["Where the asymmetry is near 1, Vzz's sign and axis say little."]}, "run_times": {"this_property": ["r²SCAN+rVV10 single point with electric field gradients (12 atoms, 120 k-points): 4 s on 16 vCPUs (AMD EPYC)."]}}